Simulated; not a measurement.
{"formula": "MgCO3", "space_group": "R-3c", "property": "the elastic constants, and the bulk, shear and Young's moduli, in HSE06+D3", "method": {"name": "small strains in HSE06, starting from the crystal as relaxed in HSE06+D3", "program": "dft", "run_in": "HSE06+D3", "as_run": ["The DFT code strained the relaxed crystal in HSE06+D3. Its stresses are corrected for a coarse k-mesh by runs of r²SCAN+rVV10."], "by_quantity": ["bulk modulus: HSE06+D3, Hill's mean"], "in_general": "The crystal is relaxed in HSE06, with D3 dispersion if its ground state is in HSE06+D3 or has layers, chains or molecules, and strained slightly along each independent direction, in its magnetic order. Each cell's atoms are relaxed on a coarse k-mesh, and r²SCAN's change of stress on a fine one corrects for that, except in magnetic, correlated or nearly gapless insulators. The moduli are Hill's means at 0 K. The DFT code relaxes the crystal and each strained cell's atoms, and gives the stresses. Our own scripts combine them and fit the constants."}, "notes": ["The DFT code strained the relaxed crystal in HSE06+D3. Its stresses are corrected for a coarse k-mesh by runs of r²SCAN+rVV10."], "structure": {"cell": {"a": 4.609, "c": 14.887}, "sites": [["Mg", "6b", 0, 0, 0], ["C", "6a", 0, 0, 0.25], ["O", "18e", 0.277, 0, 0.25]], "relaxed_in": "HSE06+D3", "starting_structure": "a measured one from the Crystallography Open Database"}, "values": {"bulk_modulus_in_HSE06+D3_in_GPa": 119, "shear_modulus_in_HSE06+D3_in_GPa": 73, "Young's_modulus_in_HSE06+D3_in_GPa": 182}, "notes_on_the_results": {"notes": ["Elastic constants in GPa (atoms relaxed under strains of about 1%, x along a and y in the plane of a and b): C₁₁ = 274, C₁₂ = 77.9, C₁₃ = 61.1, C₃₃ = 162, C₄₄ = 60.3, C₁₄ = 21.4.", "A polycrystal, by Hill's mean: bulk modulus 119 GPa, shear modulus 73.1 GPa, Young's modulus 182 GPa, Poisson's ratio 0.25.", "Held at the hybrid's lattice and not its own, and with its atoms relaxed, r²SCAN+rVV10 gives a bulk modulus of 125 GPa and a shear modulus of 74.8 GPa."]}, "run_times": {"this_calculation": ["r²SCAN+rVV10 relaxation in a fixed cell for the elastic constants (10 atoms, 200 k-points, 4 steps): 30 s on 4 vCPUs (Intel Xeon).", "r²SCAN+rVV10 relaxation in a fixed cell for the elastic constants, 4 runs (10 atoms, 200 k-points): from 10 s (5 steps) to 16 s (4 steps) on 16 vCPUs (AMD EPYC), summing to 51 s.", "HSE06+D3 relaxation in a fixed cell for the elastic constants, 4 runs (10 atoms, 50 k-points): from 33 s (4 steps) to 90 s (3 steps) on 16 vCPUs, summing to 3.7 min.", "r²SCAN+rVV10 single point for the elastic constants, 8 runs (10 atoms): from 6 s (50 k-points) to 19 s (200 k-points) on 4 vCPUs (Intel Xeon), summing to 77 s.", "Together these used 80 vCPU-minutes."]}}